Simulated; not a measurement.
{"formula": "Ag2ZnScF7", "space_group": "Imm2", "property": "refractive index and optical absorption", "method": {"name": "r²SCAN by independent particles, moved to HSE06's gap, without excitons, local fields, phonons or spin–orbit coupling", "program": "dft", "known_error": "In our tests on 54 crystals with direct gaps over 1.2 eV, it missed the refractive index measured below the gap by 3% on average, while Abbe numbers were about a quarter too high, and absorption near the edge was often only half the measured."}, "notes": ["The onsets share the error of HSE06's gap. In our tests on 80 compounds of Cu or Ag, HSE06 missed the measured gap by 0.35 eV on average, and was usually too narrow.", "The remaining notes are on the crystal's structure and ground state.", "r²SCAN puts Cu's and Ag's filled d levels too high, so such a compound's gap is typically 1 to 2 eV too narrow, and can close."], "caution": "Some of these results are doubtful; see the notes after them.", "values": {"refractive_index_at_long_wavelengths": 1.58, "electronic_permittivity": 2.48, "refractive_index_at_589_nm": 1.59, "refractive_index_at_589_nm_by_polarisation": {"along a": 1.59, "along b": 1.59, "along c": 1.58}, "birefringence_at_long_wavelengths": 0.01, "birefringence_at_589_nm": 0.01, "abbe_number": 60, "onset_of_direct_absorption_at_1_per_μm_eV": 5.11, "onset_above_band_gap_eV": 1.14, "onset_of_direct_absorption_at_10_per_μm_eV": 6.55, "direct_absorption_at_589_nm_per_μm": 0, "efficiency_of_an_ideal_solar_cell_0.5_μm_thick_by_direct_absorption_percent": 0.0}, "structure": {"cell": {"a": 7.445, "b": 10.61, "c": 7.785}, "sites": [["Ag", "4c", 0.2431, 0, 0], ["Ag", "4d", 0, 0.2635, 0.2146], ["Zn", "4c", 0.2477, 0, 0.4661], ["Sc", "4d", 0, 0.2485, 0.7186], ["F", "2a", 0, 0, 0.3762], ["F", "2b", 0, 0.5, 0.0489], ["F", "4d", 0, 0.1552, 0.948], ["F", "4d", 0, 0.3474, 0.4932], ["F", "8e", 0.1979, 0.133, 0.6458], ["F", "8e", 0.1999, 0.3663, 0.7857]], "relaxed_in": "r²SCAN", "starting_structure": "a calculated one from the Materials Cloud three-dimensional crystals database, as copied in the data set Massive Atomic Diversity"}, "ground_state": {"method": "r²SCAN", "program": "dft", "energy_above_hull_meV_per_atom": 12, "magnetic_order": "none"}, "notes_on_the_results": {"notes": ["Every transition is moved up by 1.59 eV, which makes the least direct gap 4.06 eV, as in HSE06. The band gap in HSE06 is 3.97 eV, and without phonons nothing is absorbed between the two.", "The transition across r²SCAN's least direct gap, at Γ, is forbidden or nearly so: its Kane energy 2|p|²/m is under 0.01 eV. The first transition at that point whose mean Kane energy is 1 eV or more lies 3.05 eV higher.", "Direct absorption that is under 1 per μm, but can still matter in a thick piece, begins at the least direct gap of 4.06 eV.", "Some polarisation reaches 1 per μm at 5.07 eV, and at 5.18 eV all of them do, a spread of 0.11 eV. By axis, it is first reached at 5.18 eV along a, 5.07 eV along b and 5.12 eV along c.", "Up to 11 eV, the mean ε₂, smoothed, has peaks of 0.55 at 6.7 eV and 2.5 at 10.7 eV.", "Spin–orbit coupling, which is left out, narrows the band gap by 0.06 eV, and may move the onsets by as much."]}, "run_times": {"this_property": ["HSE06 single point with band energies (22 atoms, 3×3×3 k-mesh, bands at 1 k-point): 28 s on 16 vCPUs (AMD EPYC).", "r²SCAN single point with independent-particle optics, 2 runs (22 atoms, 72 k-points): 36 s (1 k-point for the optics, 42 empty bands) and 8.0 min (76 empty bands) on 4 vCPUs (AMD EPYC).", "Together these used 42 vCPU-minutes."]}}